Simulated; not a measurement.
{"material": "amorphous C₆₃Si₁₇H₁₃O₇ at 2.606 g/cm³", "family": "covalent amorphous films", "design": {"base": "C", "second": "Si", "second_percent": 17, "third": "O", "third_percent": 7, "fourth": "H", "fourth_percent": 13, "packing": 94}, "nominal_atomic_percent": {"C": 63.0, "H": 13.0, "O": 7.0, "Si": 17.0}, "method": "One cell of this glass, which learned potentials quenched from the melt and DFT then relaxed. One cell's values scatter about the glass's. Springs hindered gas molecules from forming while it was hot, and O from bonding to C or H. The density is an input. So fast a quench leaves far more dangling bonds than a real film has, and the composition may really crystallise or unmix. VASP then calculated the cells in r²SCAN+rVV10 at one k-point, without spin. A cell counts as relaxed if no force is over 0.15 eV/Å. A learned potential proposes how the ions follow a strain or a field, and directions in which it slides are pinned. That can leave one cell's modulus a fifth too high. The moduli are Voigt's averages, an upper bound. Neighbours are counted within 0.4 Å of the sum of their covalent radii but not across four-membered rings, and their means are over the atoms other than hydrogen. The mean bond length averages each kind of bond's median, and leaves out bonds to hydrogen. The formation energy is from the elements' crystals and molecules, whose runs had their own cutoff and k-meshes, with no correction. The electrons' responses are plain r²SCAN's. The spectrum is of independent electrons on a finer mesh, with the empty bands raised by HSE06's shift. The index is at 633 nm, from ε∞ in a finite field, with that spectrum's dispersion. A defect's absorption can pull a cell's index below √ε∞.", "check_against_measurements": {"summary": "Against measurements on deposited films, at their measured densities, this method's mean error, and its root-mean-square error in a change, were: Young's modulus 15% high and 31% (9 cases, and 4 with no value); index 31% high and 76% (10 cases, and 7 with no value); dielectric constant κ 4% low and 23% (13 cases, and 1 with no value). Over amorphous materials of all sorts, they were 1% high and 2% for 50 bond lengths, and 1% high and 13% for 53 coordination numbers. The index did no better than predicting no change. No formation energy or thermal conductivity was compared.", "properties": {"Young's modulus": {"bar": "missed, with an error in a change of 31%, against a bar of 22% and 143% for predicting no change", "least_change_taken_as_resolved": "37%"}, "dielectric constant κ": {"bar": "missed, with an error in a change of 23%, against a bar of 15% and 40% for predicting no change", "least_change_taken_as_resolved": "27%"}, "mean bond length": {"bar": "missed, with an error in a change of 2.7% among films, against a bar of 2% and 22% for predicting no change", "least_change_taken_as_resolved": "4%"}, "mean coordination number": {"bar": "missed, with an error in a change of 13% (15% among films), against a bar of 10% and 69% for predicting no change", "least_change_taken_as_resolved": "17%"}}, "failed": {"refractive index": "an error in a change of 76%, against a bar of 3.5% and 18% for predicting no change"}}, "atoms_in_the_cell": {"C": 70, "H": 14, "O": 8, "Si": 19}, "density_g_per_cm3": 2.606, "youngs_modulus_gpa": 252.782, "mean_coordination": 3.371, "mean_bond_length_angstrom": 1.631, "formation_energy_ev_per_atom": 0.072, "pressure_gpa": 5.511, "bulk_modulus_gpa": 191.638, "shear_modulus_gpa": 98.731, "hse06_gap_between_levels_at_gamma_ev": 0.492, "failures": ["It gave no response to a field. Its gap in r²SCAN is under 0.25 eV, which is too narrow for a finite field."], "structure_from_the_learned_potential": {"cubic_cell_side_angstrom": 9.886, "positions_angstrom": {"C": [[9.233, 6.725, 4.772], [6.977, 0.2, 2.557], [3.87, 1.949, 3.536], [5.246, 1.78, 3.424], [8.247, 9.002, 6.033], [7.851, 0.292, 3.741], [5.835, 5.314, 6.804], [4.17, 1.029, 7.099], [1.14, 5.35, 6.943], [2.939, 1.171, 2.739], [8.317, 1.197, 8.774], [2.568, 1.059, 8.979], [1.027, 6.31, 2.995], [0.303, 2.714, 6.812], [7.551, 4.95, 5.18], [7.475, 9.361, 1.482], [4.468, 5.625, 6.984], [8.346, 1.513, 4.123], [0.104, 5.677, 3.961], [1.444, 1.664, 9.824], [0.367, 7.484, 5.731], [9.852, 5.024, 7.575], [1.527, 1.116, 3.093], [9.017, 6.037, 8.257], [4.994, 7.66, 8.373], [4.832, 0.221, 1.471], [9.509, 8.293, 6.732], [1.464, 6.718, 6.486], [5.332, 9.268, 0.395], [8.34, 6.358, 1.821], [8.193, 3.982, 4.351], [8.618, 7.568, 2.395], [3.457, 0.242, 1.763], [2.58, 9.122, 1.236], [1.358, 7.13, 1.954], [9.398, 4.334, 3.678], [1.297, 3.843, 1.957], [1.519, 3.045, 6.238], [5.478, 3.661, 5.004], [5.71, 0.778, 2.461], [3.196, 2.895, 4.447], [0.933, 4.695, 0.645], [6.701, 8.999, 0.384], [1.996, 8.34, 2.191], [4.051, 6.75, 7.763], [6.082, 2.926, 9.015], [3.524, 4.825, 6.041], [4.528, 8.652, 9.287], [9.222, 7.498, 7.986], [3.349, 1.75, 8.104], [9.587, 1.479, 6.289], [0.075, 3.531, 2.732], [6.454, 7.659, 8.1], [8.664, 7.809, 3.844], [6.279, 4.591, 5.711], [9.494, 8.745, 0.24], [8.856, 8.838, 1.595], [8.347, 9.01, 4.465], [1.615, 5.699, 4.118], [6.112, 2.682, 4.149], [2.186, 4.314, 6.641], [9.652, 1.501, 4.831], [7.269, 8.321, 9.149], [7.981, 6.25, 5.448], [2.116, 2.118, 5.237], [1.048, 1.595, 4.298], [9.535, 3.591, 7.836], [7.548, 2.724, 4.117], [8.625, 8.216, 9.083], [4.119, 3.732, 5.249]], "H": [[0.876, 0.601, 2.417], [7.895, 5.629, 2.494], [6.801, 1.473, 6.496], [9.403, 2.655, 2.442], [0.519, 8.17, 0.28], [4.026, 4.474, 8.93], [0.881, 8.165, 5.04], [5.636, 3.024, 8.022], [2.055, 8.67, 3.219], [4.747, 0.211, 7.532], [5.892, 1.881, 9.283], [6.564, 5.382, 9.351], [9.42, 9.506, 2.235], [4.844, 1.673, 6.544]], "O": [[5.66, 8.038, 5.3], [5.621, 5.043, 1.317], [3.854, 5.028, 3.051], [4.8, 7.409, 2.881], [3.511, 9.331, 4.734], [3.523, 6.198, 0.734], [3.777, 3.092, 0.918], [8.26, 3.932, 0.355]], "Si": [[8.017, 0.811, 6.992], [9.029, 5.393, 0.39], [5.005, 3.947, 0.241], [0.001, 0.525, 9.282], [2.83, 0.41, 5.933], [0.773, 9.858, 7.113], [2.768, 9.118, 9.304], [7.047, 5.904, 8.081], [2.234, 7.22, 8.123], [2.447, 4.305, 3.346], [2.83, 6.411, 5.267], [0.974, 3.404, 9.212], [4.322, 7.919, 4.425], [6.968, 7.695, 6.197], [1.904, 6.247, 0.391], [4.5, 6.053, 2.009], [2.894, 3.528, 8.186], [2.33, 2.407, 1.363], [7.99, 2.938, 8.932]]}}, "structure_relaxed_by_dft": {"cubic_cell_side_angstrom": 9.886, "positions_angstrom": {"C": [[9.24, 6.723, 4.774], [7.01, 0.199, 2.562], [3.888, 1.921, 3.57], [5.275, 1.766, 3.45], [8.261, 9.012, 6.029], [7.871, 0.289, 3.75], [5.848, 5.349, 6.796], [4.181, 1.019, 7.092], [1.124, 5.342, 6.94], [3.012, 1.079, 2.842], [8.287, 1.197, 8.782], [2.541, 1.052, 8.959], [1.032, 6.308, 3.018], [0.298, 2.735, 6.814], [7.557, 4.956, 5.184], [7.506, 9.369, 1.488], [4.481, 5.643, 7.007], [8.36, 1.514, 4.115], [0.112, 5.658, 3.98], [1.415, 1.646, 9.819], [0.39, 7.49, 5.718], [9.83, 5.032, 7.559], [1.561, 1.233, 3.016], [8.999, 6.037, 8.221], [5.004, 7.705, 8.37], [4.861, 0.236, 1.476], [9.537, 8.315, 6.721], [1.467, 6.714, 6.491], [5.366, 9.324, 0.39], [8.322, 6.357, 1.811], [8.203, 3.976, 4.37], [8.638, 7.566, 2.378], [3.477, 0.249, 1.795], [2.598, 9.121, 1.258], [1.36, 7.129, 1.951], [9.402, 4.327, 3.683], [1.271, 3.88, 1.925], [1.511, 3.053, 6.255], [5.472, 3.666, 5.004], [5.736, 0.78, 2.481], [3.186, 2.889, 4.46], [0.918, 4.704, 0.627], [6.728, 9.051, 0.372], [2.017, 8.317, 2.207], [4.062, 6.771, 7.772], [6.054, 2.932, 8.972], [3.528, 4.817, 6.079], [4.55, 8.671, 9.284], [9.207, 7.489, 7.962], [3.366, 1.746, 8.116], [9.606, 1.478, 6.304], [0.032, 3.556, 2.689], [6.457, 7.676, 8.092], [8.674, 7.81, 3.837], [6.278, 4.609, 5.705], [9.512, 8.755, 0.214], [8.893, 8.834, 1.582], [8.36, 9.005, 4.47], [1.619, 5.72, 4.141], [6.123, 2.679, 4.161], [2.199, 4.312, 6.698], [9.674, 1.507, 4.818], [7.284, 8.35, 9.131], [7.986, 6.256, 5.442], [2.106, 2.125, 5.248], [1.048, 1.61, 4.298], [9.507, 3.601, 7.849], [7.558, 2.727, 4.124], [8.621, 8.21, 9.074], [4.117, 3.735, 5.255]], "H": [[0.958, 0.551, 2.436], [7.852, 5.633, 2.48], [6.785, 1.491, 6.492], [9.361, 2.672, 2.395], [0.527, 8.158, 0.251], [3.967, 4.438, 8.97], [0.9, 8.164, 5.013], [5.625, 3.183, 7.998], [2.068, 8.645, 3.243], [4.801, 0.216, 7.496], [5.85, 1.86, 9.104], [6.593, 5.385, 9.387], [9.479, 9.497, 2.216], [4.827, 1.681, 6.512]], "O": [[5.681, 8.079, 5.273], [5.557, 4.992, 1.251], [3.852, 5.034, 3.044], [4.796, 7.389, 2.88], [3.452, 9.263, 4.776], [3.49, 6.205, 0.731], [3.711, 3.022, 0.983], [8.238, 3.91, 0.369]], "Si": [[8.013, 0.833, 6.989], [9.009, 5.373, 0.415], [4.952, 3.803, 0.289], [9.868, 0.531, 9.273], [2.828, 0.418, 5.943], [0.773, 9.877, 7.115], [2.783, 9.114, 9.316], [7.043, 5.918, 8.111], [2.255, 7.215, 8.142], [2.437, 4.305, 3.319], [2.856, 6.379, 5.286], [0.923, 3.384, 9.225], [4.332, 7.9, 4.427], [6.97, 7.698, 6.188], [1.871, 6.244, 0.38], [4.487, 6.039, 1.984], [2.878, 3.511, 8.227], [2.212, 2.338, 1.433], [7.974, 2.941, 8.923]]}}, "run_times": ["melt and quenches on learned NEPs in LAMMPS, and an anneal on PET-MAD-S 1.6, 6 runs (106 to 111 atoms): 7,233 to 7,722 s each on 4 vCPUs (AMD EPYC).", "r²SCAN+rVV10 relaxation in VASP, 4 runs (106 to 111 atoms): 364 to 994 s each on 16 vCPUs (AMD EPYC).", "r²SCAN response to a field in VASP, with no result, 2 runs: 56 to 3,150 s each on 16 vCPUs (AMD EPYC).", "r²SCAN+rVV10 elastic constants in VASP, 4 runs (106 to 111 atoms): 743 to 1,104 s each on 16 vCPUs (AMD EPYC).", "HSE06 levels in VASP, 3 runs (106 to 111 atoms): 83 to 393 s each on 16 vCPUs (AMD EPYC).", "r²SCAN optical spectrum in VASP, 3 runs (106 to 111 atoms): 203 to 426 s each on 16 vCPUs (AMD EPYC, Intel Xeon).", "r²SCAN response to a field in VASP (110 atoms): 2,185 s on 16 vCPUs (AMD EPYC).", "r²SCAN+rVV10 force constants in VASP (110 atoms): 564 s on 16 vCPUs (AMD EPYC)."]}